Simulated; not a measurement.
{"formula": "Mg30CoCrO32", "space_group": "P4/mmm", "property": "relaxed structure and formation energy", "method": {"name": "r²SCAN+U (U = 2.3 eV on Co and 1 eV on Cr)", "program": "dft", "known_error": "On oxides and halides with a U in our tests, it missed measured formation enthalpies by 0.03 eV per atom and volumes by 1% on average. Its competing phases and elements may have used any of our builds. Put on one zero, their energies agreed within 0.13 meV per atom in nine of ten, but about one magnetic run in fifty ended in another state."}, "notes": ["A learned potential took the relaxation's first steps, and DFT finished it. No distortion of lower symmetry was looked for, except any that an order of spins or orbitals brings, so the crystal may be unstable against one.", "The hull is built from a list of measured and predicted phases of these elements, in the same method. Most of those were relaxed by a learned potential and then loosely by DFT, which in a few left the potential's cell as it was.", "The energies of the metals with a U, and of O₂, F₂ and Cl₂, each have a shift that is fitted to measured formation enthalpies.", "A label such as Mg1 counts that element's sites, in the structure's order.", "The formation energy is relative to hcp Mg, Co's fitted energy, Cr's fitted energy and O₂'s fitted energy.", "In our tests on oxides, the gap in r²SCAN with a U missed measured ones by 0.5 eV on average, and was about as often too wide as too narrow.", "r²SCAN+U can choose the wrong magnetic order, or give one to a crystal that really has none."], "caution": "Some of these results are doubtful; see the notes after them.", "values": {"formation_energy_eV_per_atom": -2.944, "energy_above_hull_meV_per_atom": 29, "band_gap_eV": 0.98, "density_g_per_cm3": 3.77, "volume_Å3_per_atom": 9.31, "magnetic_order": "ferromagnetic", "kind_of_order_is_decided_in_this_method": false, "net_moment_μB_per_formula_unit": 5.0, "dimensions_of_bonding": 3, "is_polar": false, "nearest_neighbours_Å": {"Mg–O": 1.99, "Cr–O": 2.02, "Co–O": 2.2}, "neighbours": {"Mg1, Mg3, Mg4, Mg5, Mg6, Mg7 and Mg8": "6 O at 1.99 to 2.19 Å [MgO₆ octahedron, uneven bonds, angles 84 to 99°]", "Mg2": "6 O (4 at 2.08 and 2 at 2.17 Å) [MgO₆ octahedron]", "Co": "6 O (2 at 2.20 and 4 at 2.22 Å) [CoO₆ octahedron]", "Cr": "6 O (4 at 2.02 and 2 at 2.04 Å) [CrO₆ octahedron]", "O1 and O5": "5 Mg at 1.99 to 2.09 Å and 1 Co at 2.20 to 2.22 Å", "O2 and O7": "1 Cr at 2.02 to 2.04 Å and 5 Mg at 2.11 to 2.19 Å", "O3, O4, O6 and O8": "6 Mg at 2.08 to 2.13 Å"}, "shortest_distances_of_other_pairs_Å": {"Mg–Co": 2.92, "Mg–Mg": 2.93, "Mg–Cr": 3.0}, "lowest_mixture_of_other_formulas": [{"formula": "MgO", "space_group": "Fm-3m", "share_of_atoms": 0.938, "formation_energy_eV_per_atom": -3.047, "structure_is_from": "the Materials Project"}, {"formula": "CoCr2O4", "space_group": "Fd-3m", "share_of_atoms": 0.055, "formation_energy_eV_per_atom": -2.13, "structure_is_from": "the Materials Project"}, {"formula": "Co", "share_of_atoms": 0.008}], "energy_above_that_mixture_meV_per_atom": 29}, "structure": {"cell": {"a": 8.418, "c": 8.413}, "sites": [["Mg", "1a", 0, 0, 0], ["Mg", "1c", 0.5, 0.5, 0], ["Mg", "2e", 0, 0.5, 0.5], ["Mg", "2f", 0, 0.5, 0], ["Mg", "4j", 0.2487, 0.2487, 0], ["Mg", "4k", 0.2452, 0.2452, 0.5], ["Mg", "8s", 0.2468, 0, 0.2522], ["Mg", "8t", 0.2475, 0.5, 0.2491], ["Co", "1b", 0, 0, 0.5], ["Cr", "1d", 0.5, 0.5, 0.5], ["O", "2g", 0, 0, 0.2382], ["O", "2h", 0.5, 0.5, 0.2577], ["O", "4i", 0, 0.5, 0.2497], ["O", "4l", 0.2525, 0, 0], ["O", "4m", 0.264, 0, 0.5], ["O", "4n", 0.2527, 0.5, 0], ["O", "4o", 0.2596, 0.5, 0.5], ["O", "8r", 0.2507, 0.2507, 0.2507]], "relaxed_in": "r²SCAN+U (U = 2.3 eV on Co and 1 eV on Cr)", "before_relaxation": {"source": "a calculated one from the Materials Project", "space_group": "P4/mmm", "cell": {"a": 8.528, "c": 8.526}, "sites": [["Mg", "1a", 0, 0, 0], ["Mg", "1c", 0.5, 0.5, 0], ["Mg", "2e", 0, 0.5, 0.5], ["Mg", "2f", 0, 0.5, 0], ["Mg", "4j", 0.2487, 0.2487, 0], ["Mg", "4k", 0.2449, 0.2449, 0.5], ["Mg", "8s", 0.2465, 0, 0.2524], ["Mg", "8t", 0.2473, 0.5, 0.2488], ["Co", "1b", 0, 0, 0.5], ["Cr", "1d", 0.5, 0.5, 0.5], ["O", "2g", 0, 0, 0.2385], ["O", "2h", 0.5, 0.5, 0.257], ["O", "4i", 0, 0.5, 0.2497], ["O", "4l", 0.2525, 0, 0], ["O", "4m", 0.2638, 0, 0.5], ["O", "4n", 0.2527, 0.5, 0], ["O", "4o", 0.259, 0.5, 0.5], ["O", "8r", 0.2507, 0.2507, 0.2506]]}}, "notes_on_the_results": {"notes": ["Through its 6 O, each Mg shares edges with 10 to 12 Mg, 0 to 1 Co and 0 to 1 Cr, and corners with 2 to 6 Mg (Mg–O–Mg 171 to 180°), 0 to 2 Co and 0 to 2 Cr. Through its 6 O, Co shares edges with 12 Mg, and corners with 6 Mg. Through its 6 O, Cr shares edges with 12 Mg, and corners with 6 Mg.", "No other structure of this formula was found to lie lower.", "The lowest calculated mixture of competing phases rests on the fitted energy of Co, with which that metal's compounds are usually off by 0.1 eV for each of its atoms, and seldom by over 0.3. Alloys and other metal-rich compounds of Co are left out in r²SCAN+U, and one of them might lower the mixture.", "The magnetic order is undecided, since the lowest states are too close to rank with confidence.", "Occupations of the d shells' natural orbitals, out of 1 for each spin, with U = 2.3 eV on Co and 1 eV on Cr: Co, majority 1.00, 0.99, 0.98 × 3 and minority 0.97 × 3, 0.06 × 2; Cr, majority 0.99 × 3, 0.31, 0.30 and minority 0.24, 0.23, 0.10 × 3.", "Whether the band gap is direct is left open, since the calculated cell is nearly 32 copies of a smaller one, whose bands it folds together."]}, "run_times": {"relaxation_and_ground_state": ["The learned potential PET-OMat, first guess at the structure, which DFT may not use (64 atoms): 10 s on 4 vCPUs (AMD EPYC).", "r²SCAN+U single point, 14 runs (spin-polarised): from 13 s (64 atoms, 36 k-points, light settings) to 2.1 min (128 atoms, 75 k-points) on 16 vCPUs, summing to 13 min.", "r²SCAN+U relaxation (64 atoms, 36 k-points, spin-polarised, 5 steps): 71 s on 16 vCPUs (Intel Xeon).", "r²SCAN+U single point (64 atoms, 36 k-points, light settings): 5.0 min on 16 vCPUs (Intel Xeon).", "r²SCAN+U single point with band energies, 2 runs (64 atoms, 150 k-points, spin-polarised): 3.4 min (bands at 46 k-points) and 4.1 min (bands at 34 k-points) on 16 vCPUs (Intel Xeon).", "Together these used 7.2 vCPU-hours."]}}